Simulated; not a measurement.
{"formula": "Al2(CN2)3", "space_group": "R-3c", "property": "point defect", "of": {"defect": "Al vacancy"}, "method": {"name": "r²SCAN supercell at one k-point, searched from several starting structures in PBEsol, corrected for its size, and set against HSE06's band edges", "program": "VASP 6.6.1, with our DFT code for the band edges and the permittivity, and pydefect 0.10.1 for the correction", "known_error": "This sort of defect wasn't checked systematically, but donors' levels deeper than 0.1 eV were 0.4 eV from measured ones on average, and anion vacancies' 0.6 eV, and localised holes were up to 0.8 eV too deep; formation energies were 0.5 eV off for Schottky and Frenkel pairs, nearly all in halides, and a like calculation of neutral oxygen vacancies was 0.8 eV off."}, "notes": ["Charges from +3 to −3 were calculated, in a supercell of 88 atoms whose images lie 10.9 Å apart. There, at one mean-value k-point, away from Γ, VASP relaxed 51 defect structures with PBEsol, and then, with r²SCAN, the best at each charge that the defect held. A relaxation stops, often at its first step in the second functional, once it is predicted to gain under 4 meV more in the first or 8 meV in the second, and that gain is counted. One that runs out of steps may have up to 50 meV left. The size correction (after Kumagai and Oba) uses a static permittivity of 5.9 to 14.1 by axis.", "At a charge of −1 or above, the vacancy's holes can bond the anions around it in many ways. So further starting structures brought those anions together, or moved one towards the empty site. The most promising new structures, if any, were also relaxed in r²SCAN, and count where it finds them clearly lower. A still lower one isn't ruled out.", "The remaining notes are on the crystal's structure and ground state.", "The gap in r²SCAN is typically 20 to 30% too narrow, by our tests."], "caution": "Some of these results are doubtful; see the notes after them.", "values": {"host_band_gap_eV": 4.17, "stable_charges": null, "transition_levels": [{"charges": "-1/-2", "above_valence_band_eV": null, "below_conduction_band_eV": null}, {"charges": "-2/-3", "above_valence_band_eV": 2.55, "below_conduction_band_eV": 1.62, "kind": "hole localised at the defect"}], "formation_energy_with_fermi_level_at_valence_band_top_eV": {"+1": 5.86, "-1": null, "-2": 8.7, "-3": 11.26}, "formation_energy_with_fermi_level_in_mid_gap_eV": 4.53, "growth_for_these_energies": {"chemical_potentials_from_elements_at_0_K_eV": {"Al": -3.26}, "in_equilibrium_with": ["the phases into which the crystal would decompose, in its place", "solid AlN from the Materials Project"]}, "unpaired_electrons": {"-2": 1, "-3": 0}, "capture_of_a_carrier": {"charge_before": -2, "captures": "electron", "zero_phonon_line_eV": 1.62, "relaxation_energy_eV": 0.77, "mean_phonon_energy_meV": 83, "huang_rhys_factor": 9.3, "classical_barrier_to_nonradiative_capture_eV": 0.24, "emission_peak_if_radiative_eV": 0.85, "emission_width_at_300_K_eV": 0.62}}, "structure": {"cell": {"a": 5.429, "c": 27.472}, "sites": [["Al", "12c", 0, 0, 0.1652], ["C", "18e", 0.3137, 0, 0.25], ["N", "36f", 0.001, 0.3874, 0.54]], "relaxed_in": "r²SCAN", "starting_structure": "a calculated one from the Alexandria database"}, "ground_state": {"method": "r²SCAN", "program": "our DFT code", "energy_above_hull_meV_per_atom": 70, "magnetic_order": "none"}, "notes_on_the_results": {"notes": ["Aligned by the mean electrostatic potential, HSE06's valence-band top lies 0.54 eV below r²SCAN's, and its conduction-band bottom 0.23 eV above r²SCAN's, whose gap is 3.41 eV with the supercell's settings. Unless it is said below, a deep level stays put while those edges move, so its depth changes by that edge's shift.", "At the level (−2/−3) the hole is localised on and around one N (one with 1 Al and 1 C neighbours). Its energy is taken from the orbital that it empties, in the distorted cell with that orbital filled, since r²SCAN would spread it out, and moves with the valence-band top from r²SCAN to HSE06.", "At a charge of −3, its 6 nearest N (at first 1.98 to 2.04 Å away) move about 0.3 Å outwards. At a charge of +1, one N atom nearby moves 1.8 Å, into the empty site, and then has 2 N at 1.28 to 1.35 Å. At a charge of −2 the defect has the localised hole. 41% of its orbital is on one N, with 37% on another N nearby. The first N's bond to C, of 1.19 Å, lengthens by 0.01 Å, and its bond to Al, of 1.90 Å, lengthens by 0.08 Å.", "By these energies the crystal can't form from N₂ at 1000 K and 1 bar (−1.03 eV for N), so, of the growths that its competing phases allow, the one that needs the least of that gas is taken, whether or not it is the best. These energies put the crystal 64 meV per atom above its competing phases of other formulas, so it is taken as level with them, which narrows the chemical potentials' range or fixes them.", "At a charge of −2 the defect can capture an electron from the conduction-band bottom, which frees 1.62 eV. The atoms then move, by 1.4 amu^½ Å in mass-weighted distance, and give 0.77 eV to phonons, so the emission peaks at 0.85 eV. Of that relaxation, 0.32 eV is the correction for the cell's size, mostly for the ions' polarisation beyond it. The motion and its forces are only those within the cell. By the forces that set off that motion, the phonons' mean energy is 83 meV, and so the Huang–Rhys factor is 9.3. That makes the band 0.59 eV wide at half its height in the cold, and 0.62 eV at 300 K. The two states' parabolas cross 0.24 eV up, which is the classical barrier to capture without light. Any error in HSE06's gap passes into these energies. Stiff modes rule the phonons' mean energy, so the Huang–Rhys factor is a lower bound. The electron is taken from its band's edge, though by this method it first traps itself in this crystal, by perhaps 0.15 eV, which would lower the zero-phonon line by as much. In our tests in GaN, this method's emission peaks were 0.15 to 0.9 eV too low.", "These further numbers aren't settled. States at a charge of +2, 0 and −1 aren't counted, since this method can't put a further, loosely held hole on the same footing as the trapped first one. If they are counted, then by r²SCAN's own states, at +3, +2, +1, 0, −1, −2 and −3, without the trapped one, (+2/+1) lies 0.30 eV above the valence-band top, (+1/0) lies 0.54 eV above the valence-band top, (0/−1) lies 1.18 eV above the valence-band top and (−1/−2) lies 1.64 eV above the valence-band top.", "By this method a hole also traps itself in the perfect crystal, by perhaps 0.24 eV, so no more than the rest of its depth binds it to the defect. Whether a charge more positive than −1 is stable isn't known, since that turns on an energy that this method can't give.", "These numbers aren't settled, and are only for information. The charges that came out stable are +1, −2 and −3. With the Fermi level at the valence-band top, the formation energy came out at 8.45 eV or less at a charge of −1. A bound isn't a run's energy, but that of the next charge with a weakly bound carrier added. Counted from the valence-band top, the runs put the level (+1/−2) at 0.95 eV.", "With the Fermi level less than 0.42 eV below the conduction-band bottom its energy is below zero, so it would form until it had pushed the Fermi level back. No growth is in equilibrium with so unstable a crystal. Its own atoms' chemical potentials are on average 0.06 eV higher than those that are used, and one element's may be many times that, which would shift the formation energies, but not the levels.", "The size correction reaches 2.9 eV, so the energy at a charge of −3 is less sure. Only the nearest neighbours are listed, so longer bonds may be left out. HSE06 often makes so wide a gap too narrow, by a few tenths of an eV or, in the widest, by over 2 eV, so levels may lie further from one edge or both than is given, and one just inside the true gap may be missed. The edges' error also passes into the formation energies of charged states, and of those with a shallow or localised carrier."]}, "run_times": {"this_property": ["Our DFT code, r²SCAN single point (22 atoms, 49 k-points): 4 s on 4 vCPUs (AMD EPYC 9R45).", "Our DFT code, HSE06 single point with band energies (22 atoms, 25 k-points, bands at 2 k-points): 28 s on 16 vCPUs (AMD EPYC).", "Our DFT code, r²SCAN single point with band energies (22 atoms, 108 k-points, bands at 4 k-points): 8 s on 4 vCPUs (AMD EPYC).", "Our DFT code, r²SCAN DFPT Γ-point phonons, permittivity and Born charges with their ground state (22 atoms, 49 k-points, further k-points of its own for the field's response): 25 s on 16 vCPUs (AMD EPYC).", "pydefect, finite-size charge corrections, 63 runs: 1 to 4 s each on 4 vCPUs, summing to 2.3 min.", "Its runs, timed or not, include those on the perfect crystal, and any on an element, but not those behind its hull of competing phases."]}}